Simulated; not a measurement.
{"formula": "Ru7IrO16", "space_group": "Immm", "property": "magnetic ground state among collinear orders", "method": {"name": "r²SCAN", "program": "dft", "known_error": "On oxides and halides that come out as metals without a U in our tests, it told rightly whether a magnet has a net moment or is an antiferromagnet in 25 of 44, and gave moments to 32 of 38 that have no magnetic order. Its competing phases and elements may have used one too. Put on one zero, their energies agreed within 0.13 meV per atom in nine of ten, but about one magnetic run in fifty ended in another state."}, "notes": ["The moments are spins alone, and a site's is that within a sphere whose radius is about 0.4 of its atom's shortest bond. That holds only a third to three quarters of a 4d or 5d ion's spin.", "A label such as Ru1 counts that element's sites, in the structure's order.", "The values with spin–orbit coupling rest on a further run, with no atom moved and the spins started along c. All the others leave it out.", "Without a U, r²SCAN can turn an insulating oxide or halide with moments into a metal.", "The magnetic orders were compared without spin–orbit coupling, which is strong on Ru, and can change which is lowest.", "r²SCAN can give a metal moments that are too large, or that the real one lacks, and can choose the wrong order."], "caution": "Some of these results are doubtful; see the notes after them.", "structure": {"cell": {"a": 6.351, "b": 6.353, "c": 12.48}, "sites": [["Ru", "2a", 0, 0, 0], ["Ru", "4i", 0, 0, 0.2495], ["Ru", "4j", 0.5, 0, 0.1246], ["Ru", "4j", 0.5, 0, 0.3746], ["Ir", "2c", 0.5, 0.5, 0], ["O", "4e", 0.3042, 0, 0], ["O", "4f", 0.1944, 0.5, 0], ["O", "8l", 0, 0.1956, 0.1251], ["O", "8l", 0, 0.1943, 0.3746], ["O", "8m", 0.3055, 0, 0.2497]], "relaxed_in": "r²SCAN", "starting_structure": "an ordered model of a disordered alloy, made by putting other elements into a structure from the Materials Project or the Crystallography Open Database and relaxing it with the learned potential PET-OMat"}, "values": {"magnetic_order": "ferrimagnetic", "kind_of_order_is_decided_in_this_method": true, "net_moment_μB_per_formula_unit": 0.63, "magnetisation_T": 0.029, "site_moments_μB": {"Ru1": -0.7, "Ru2": -0.7, "Ru3": 0.69, "Ru4": 0.67, "Ir": -0.21}, "spin_polarisation_at_fermi_level_percent": -6, "with_spin_orbit": {"sizes_of_spin_moments_μB": {"Ru": 0.69, "Ir": 0.19}, "net_spin_moment_μB_per_formula_unit": 0.69}, "without_it_on_the_same_k_points": {"sizes_of_spin_moments_μB": {"Ru": 0.7, "Ir": 0.22}, "net_spin_moment_μB_per_formula_unit": 0.66}, "list_of_orders": [{"order": "the ground state's order (spins opposed in none of the Ru1–Ru2 pairs at 3.11 Å, none of the Ru3–Ru3 pairs at 3.11 Å, none of the Ru3–Ru4 pairs at 3.11 Å, none of the Ru4–Ru4 pairs at 3.13 Å and all of the Ru2–Ru4 pairs at 3.53 Å)", "energy_meV_per_magnetic_atom": -16.5}, {"order": "spins opposed in all of the Ru1–Ru2 pairs at 3.11 Å, none of the Ru3–Ru3 pairs at 3.11 Å, all of the Ru3–Ru4 pairs at 3.11 Å, none of the Ru4–Ru4 pairs at 3.13 Å and half of the Ru2–Ru4 pairs at 3.53 Å (0.5 μB on Ru)", "energy_meV_per_magnetic_atom": -7.5}, {"order": "spins opposed in none of the Ru1–Ru2 pairs at 3.11 Å, none of the Ru3–Ru3 pairs at 3.11 Å, half of the Ru3–Ru4 pairs at 3.11 Å, all of the Ru4–Ru4 pairs at 3.13 Å and half of the Ru2–Ru4 pairs at 3.53 Å (0.2 to 0.4 μB on only 6/7 of the Ru)", "energy_meV_per_magnetic_atom": -3.5}, {"order": "no moments", "energy_meV_per_magnetic_atom": 0}]}, "ground_state": {"method": "r²SCAN", "program": "dft", "energy_above_hull_meV_per_atom": 0}, "notes_on_the_results": {"notes": ["By their coarse meshes of k-points, the list's energies can be several meV off.", "The polarisation is averaged over about 0.1 eV, and is negative since it favours the minority spin.", "Spins are parallel out to 3.13 Å, and opposed in all of the Ru1–Ru3 pairs at 3.54 Å and in all of the Ru2–Ru4 pairs at 3.54 Å.", "This is the lowest state found from 57 collinear starts. The list's distances and energies, per Ru, are from rougher runs with fewer k-points, on the structure relaxed from parallel spins. With the two compared states relaxed and with the full k-points, this state lies 19.0 meV per Ru below the state without moments. The list leaves out further states, from −3.4 up."]}}